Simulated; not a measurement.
{"formula": "Nb5Mo5Si6", "space_group": "Cm", "property": "electric field gradients and quadrupole couplings", "method": {"name": "r²SCAN", "program": "dft", "known_error": "In our tests on 74 crystals, 83 quadrupole couplings of various elements lay typically 10% from the measured ones, and within 25% four times in five, though small ones can be far off."}, "notes": ["The gradients are for atoms at rest. Vzz is the tensor's principal value of largest size. A coupling is the size of eQVzz/h, for the isotope's tabulated quadrupole moment Q (Stone, IAEA, INDC(NDS)-0833, 2021). A site's number counts its element's sites in the structure's order."], "caution": "Some of these results are doubtful; see the notes after them.", "structure": {"cell": {"a": 13.852, "b": 5.01, "c": 9.787, "beta": 134.79}, "sites": [["Nb", "2a", 0, 0, 0], ["Nb", "2a", 0.1545, 0, 0.7058], ["Nb", "2a", 0.5006, 0, 0.5542], ["Nb", "4b", 0.0769, 0.2497, 0.3525], ["Mo", "2a", 0.2984, 0, 0.147], ["Mo", "2a", 0.3567, 0, 0.7027], ["Mo", "2a", 0.6521, 0, 0.1514], ["Mo", "2a", 0.7992, 0, 0.9983], ["Mo", "2a", 0.8574, 0, 0.5604], ["Si", "2a", 0.2445, 0, 0.3497], ["Si", "2a", 0.4116, 0, 0.0173], ["Si", "2a", 0.7443, 0, 0.6867], ["Si", "2a", 0.9047, 0, 0.3493], ["Si", "4b", 0.0794, 0.2519, 0.857]], "relaxed_in": "r²SCAN", "starting_structure": "a calculated one from the Materials Project"}, "values": {"sites": {"Nb1": {"Vzz_1e21_V_per_m2": 2.16, "asymmetry": 0.7, "Vzz_axis": "along b", "isotope": "93Nb", "quadrupole_coupling_size_MHz": 16.7, "highest_NQR_line_MHz": 2.68}, "Nb2": {"Vzz_1e21_V_per_m2": -0.96, "asymmetry": 0.4, "Vzz_axis": "towards a neighbouring Mo", "isotope": "93Nb", "quadrupole_coupling_size_MHz": 7.45, "highest_NQR_line_MHz": 1.23}, "Nb3": {"Vzz_1e21_V_per_m2": 1.28, "asymmetry": 0.23, "Vzz_axis": "along b", "isotope": "93Nb", "quadrupole_coupling_size_MHz": 9.93, "highest_NQR_line_MHz": 1.65}, "Nb4": {"Vzz_1e21_V_per_m2": 6.08, "asymmetry": 0.72, "Vzz_axis": "along b (towards a neighbouring Nb)", "isotope": "93Nb", "quadrupole_coupling_size_MHz": 47.1, "highest_NQR_line_MHz": 7.5}, "Mo1": {"Vzz_1e21_V_per_m2": 4.1, "asymmetry": 0.96, "isotope": "95Mo", "quadrupole_coupling_size_MHz": 2.18, "highest_NQR_line_MHz": 0.581}, "Mo2": {"Vzz_1e21_V_per_m2": -4.33, "asymmetry": 0.47, "isotope": "95Mo", "quadrupole_coupling_size_MHz": 2.3, "highest_NQR_line_MHz": 0.663}, "Mo3": {"Vzz_1e21_V_per_m2": 2.63, "asymmetry": 0.3, "isotope": "95Mo", "quadrupole_coupling_size_MHz": 1.4, "highest_NQR_line_MHz": 0.413}, "Mo4": {"Vzz_1e21_V_per_m2": 3.4, "asymmetry": 0.77, "isotope": "95Mo", "quadrupole_coupling_size_MHz": 1.81, "highest_NQR_line_MHz": 0.496}, "Mo5": {"Vzz_1e21_V_per_m2": 4.15, "asymmetry": 0.43, "isotope": "95Mo", "quadrupole_coupling_size_MHz": 2.21, "highest_NQR_line_MHz": 0.641}, "Si1": {"Vzz_1e21_V_per_m2": 4.6, "asymmetry": 0.35}, "Si2": {"Vzz_1e21_V_per_m2": 3.61, "asymmetry": 0.45}, "Si3": {"Vzz_1e21_V_per_m2": 3.89, "asymmetry": 0.35}, "Si4": {"Vzz_1e21_V_per_m2": 3.69, "asymmetry": 0.3}, "Si5": {"Vzz_1e21_V_per_m2": 3.64, "asymmetry": 0.2}}}, "ground_state": {"method": "r²SCAN", "program": "dft", "energy_above_hull_meV_per_atom": 60, "magnetic_order": "none"}, "notes_on_the_results": {"notes": ["By Löwdin's projections, Nb1's d orbitals hold 4.42 electrons, and dxy + dx²−y² − (dxz + dyz)/2 − dz² is +0.05, with z along the axis of Vzz; Nb3's d orbitals hold 4.43 electrons, and dxy + dx²−y² − (dxz + dyz)/2 − dz² is −0.01, with z along the axis of Vzz; Nb4's d orbitals hold 4.45 electrons, and dxy + dx²−y² − (dxz + dyz)/2 − dz² is −0.14, with z along the axis of Vzz. These counts move charge from anions to cations, so they compare only between sites with like neighbours, and to about 0.03 electron. A positive imbalance makes Vzz more positive, but uneven p orbitals, which aren't counted, often outweigh it.", "At Mo1, Mo2, Mo3, Mo4, Mo5, Si1, Si2, Si3, Si4 and Si5, a coarser mesh of k-points may change the gradient by up to a quarter, or by 0.04 × 10²¹ V/m² where it is small.", "Where the asymmetry is near 1, Vzz's sign and axis say little."]}, "run_times": {"this_property": ["r²SCAN single point with electric field gradients, 2 runs (16 atoms): 20 s (375 k-points) and 39 s (800 k-points) on 16 vCPUs (AMD EPYC).", "r²SCAN single point (16 atoms, 375 k-points): 34 s on 16 vCPUs (AMD EPYC).", "Together these used 25 vCPU-minutes."]}}